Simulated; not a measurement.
{"formula": "Ni7(PO4)6", "space_group": "C2/m", "property": "magnetic ground state among collinear orders", "method": {"name": "r²SCAN+U (U = 2.4 eV on Ni)", "program": "dft", "known_error": "On oxides and halides with a U in our tests, it told rightly whether a magnet has a net moment or is an antiferromagnet in 158 of 184, missed measured ordered moments by 0.3 μB on average, and gave an order to 10 of 11 that really have none. Its competing phases and elements may have used any of our builds. Put on one zero, their energies agreed within 0.13 meV per atom in nine of ten, but about one magnetic run in fifty ended in another state."}, "notes": ["The moments are spins alone, and a site's is that within a sphere whose radius is about 0.4 of its atom's shortest bond.", "A label such as Ni1 counts that element's sites, in the structure's order.", "In our tests on oxides of divalent Mn or Ni, the gap in r²SCAN with a U was mostly too narrow, by up to 1.8 eV."], "caution": "Some of these results are doubtful; see the notes after them.", "structure": {"cell": {"a": 10.421, "b": 13.744, "c": 6.516, "beta": 103.44}, "sites": [["Ni", "2a", 0, 0, 0], ["Ni", "4g", 0, 0.3817, 0], ["Ni", "8j", 0.1664, 0.1926, 0.8162], ["P", "4i", 0.2991, 0, 0.0156], ["P", "8j", 0.091, 0.1956, 0.2831], ["O", "4i", 0.1872, 0, 0.124], ["O", "4i", 0.4393, 0, 0.1608], ["O", "8j", 0.0113, 0.1111, 0.7977], ["O", "8j", 0.0136, 0.2813, 0.7705], ["O", "8j", 0.1563, 0.182, 0.5085], ["O", "8j", 0.1908, 0.2088, 0.1433], ["O", "8j", 0.1981, 0.4065, 0.121]], "relaxed_in": "r²SCAN+U (U = 2.4 eV on Ni)", "starting_structure": "a calculated one from the Materials Project"}, "values": {"magnetic_order": "antiferromagnetic", "kind_of_order_is_decided_in_this_method": false, "net_moment_μB_per_formula_unit": 0.0, "site_moments_μB": {"Ni1": [1.52, -1.52], "Ni2": [1.64, -1.64], "Ni3": [1.37, -1.37], "O3": [0.08, -0.08], "O4": [0.06, -0.06], "O5": [0.06, -0.06]}, "list_of_orders": [{"order": "the ground state's order (spins opposed in none of the Ni3–Ni3 pairs at 3.05 Å, none of the Ni2–Ni2 pairs at 3.25 Å and all of the Ni3–Ni3 pairs at 4.73 Å)", "energy_meV_per_magnetic_atom": -1.9}, {"order": "parallel spins", "energy_meV_per_magnetic_atom": 0}, {"order": "spins opposed in all of the Ni3–Ni3 pairs at 3.05 Å, none of the Ni2–Ni2 pairs at 3.25 Å and all of the Ni3–Ni3 pairs at 4.73 Å", "energy_meV_per_magnetic_atom": 3.2}]}, "ground_state": {"method": "r²SCAN+U", "program": "dft", "energy_above_hull_meV_per_atom": 94}, "notes_on_the_results": {"notes": ["By their coarse meshes of k-points, the list's energies can be several meV off.", "The magnetic order is undecided, since the lowest states are too close to rank with confidence. One of them has a net moment of 10.0 μB per formula unit, and the values are for another. Spins are parallel out to 4.65 Å, and opposed in all of the Ni3–Ni3 pairs at 4.73 Å and in all at 5.08 Å. The spins form (001) layers 1.2 to 4.0 Å apart, three up and three down.", "This is the lowest state found from 21 collinear starts. The list's distances and energies, per Ni, are from rougher runs with fewer k-points, on the structure relaxed from parallel spins. With the two compared states relaxed and with the full k-points, this state lies 3.0 meV per Ni below parallel spins. The list leaves out further states, from +8.1 up.", "The electrons with a U may settle in several states, and this is the lowest that a search found in this cell. A run that starts from free atoms' orbitals, with high parallel spins, ends instead in another metallic state. That lies 5 meV per atom above the lowest state that a search of the orbitals finds, with both on a starting guess that a learned potential had relaxed and DFT hadn't."]}}